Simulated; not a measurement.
{"formula": "CaFeF6", "space_group": "P-1", "property": "dielectric response", "method": {"name": "r²SCAN+U (U = 2.5 eV on Fe) finite displacements for the vibrations and the Born charges, by forces and Berry phases, and HSE06 perturbation theory for the electronic permittivity, at 0 K, in its magnetic order", "program": "dft", "known_error": "In our tests of this method on magnetic insulators in which HSE06 gave a value, most of them with a U, the electronic permittivity was typically 5% from the measured one (12 crystals, whose mean errors reached 10%), and the static one typically 7% (15, many measured at room temperature, whose mean errors reached 21%)."}, "notes": ["Perturbation theory here doesn't take r²SCAN with spin, so the electronic permittivity is HSE06's, on the same structure.", "The indices and the reflectance, at normal incidence, hold well below the gap and above the vibrations, and the polarisability is by Clausius and Mossotti's relation. A single permittivity is a mean over directions, and the single index and the reflectance follow from the mean electronic permittivity. The principal indices are listed lowest first, and the birefringence is their spread.", "Tensors have x along a and y in the plane of a and b, and a Born tensor is that of the atom at its site's listed position, with a row for each direction of the field. An element's sites are numbered in the structure's order.", "The listed frequencies are harmonic, at Γ and transverse, with each degenerate set given once. Stability away from Γ wasn't calculated.", "The remaining notes are on the crystal's structure and ground state.", "In our tests on five chlorides and bromides, the gap in r²SCAN with a U was up to 1.5 eV too narrow. We have tested no fluoride, whose gap may be several eV too narrow.", "r²SCAN+U can choose the wrong magnetic order, or give one to a crystal that really has none.", "With a U, an order of the d orbitals can distort a crystal far more than it really does."], "caution": "Some of these results are doubtful; see the notes after them.", "structure": {"cell": {"a": 4.872, "b": 5.281, "c": 5.384, "alpha": 66.87, "beta": 67.22, "gamma": 63.71}, "sites": [["Ca", "1a", 0, 0, 0], ["Fe", "1h", 0.5, 0.5, 0.5], ["F", "2i", 0.1433, 0.7197, 0.7141], ["F", "2i", 0.2763, 0.5595, 0.2782], ["F", "2i", 0.4076, 0.1536, 0.7355]], "relaxed_in": "r²SCAN+U (U = 2.5 eV on Fe)", "starting_structure": "a calculated one from the Materials Project"}, "values": {"static_permittivity": 6.81, "electronic_permittivity": 2.45, "ionic_permittivity": 4.37, "refractive_index": 1.56, "principal_refractive_indices": [1.542, 1.565, 1.585], "birefringence": 0.042, "reflectance_below_the_gap": 0.048, "electronic_polarisability_Å3_per_formula_unit": 8.57, "static_permittivity_tensor": [[6.33, -0.36, 0.94], [-0.36, 6.35, -0.78], [0.94, -0.78, 7.77]], "electronic_permittivity_tensor": [[2.46, -0.02, 0.04], [-0.02, 2.4, 0.02], [0.04, 0.02, 2.48]], "born_charges_e": [{"site": "Ca", "mean": 2.73, "tensor": [[2.53, -0.44, -0.07], [0.42, 2.7, 0.03], [-0.13, -0.06, 2.96]]}, {"site": "Fe", "mean": 3.45, "tensor": [[3.39, 0.25, -0.13], [-0.16, 3.49, -0.07], [-0.08, -0.07, 3.46]]}, {"site": "F1", "mean": -1.07, "tensor": [[-0.67, 0.25, 0.26], [0.18, -1.46, -0.67], [0.18, -0.66, -1.08]]}, {"site": "F2", "mean": -0.88, "tensor": [[-1.17, 0.22, -0.7], [0.11, -0.5, 0.15], [-0.61, 0.24, -0.96]]}, {"site": "F3", "mean": -1.14, "tensor": [[-1.12, -0.37, 0.54], [-0.42, -1.14, 0.54], [0.53, 0.48, -1.17]]}], "infrared_active_frequencies_cm-1": [128, 155, 172, 199, 225, 263, 307, 336, 351, 480, 548, 651], "permittivity_that_each_adds": [1.32, 0.53, 0.12, 0.51, 0.28, 0.38, 0.12, 0.12, 0.08, 0.44, 0.3, 0.17], "other_optical_frequencies_cm-1": [105, 110, 169, 191, 271, 297, 306, 494, 584], "highest_polar_longitudinal_frequency_cm-1": 721}, "ground_state": {"method": "r²SCAN+U", "program": "dft", "energy_above_hull_meV_per_atom": 30, "magnetic_order": "ferromagnetic", "kind_of_order_is_decided_in_this_method": false}, "notes_on_the_results": {"notes": ["Of the 4.37 that the ions add to the mean permittivity, 1.32 comes from the vibration at 128 cm⁻¹ (kinetic energy 56% F and 44% Ca), 0.53 from that at 155 cm⁻¹ (79% F and 20% Ca) and 0.51 from that at 199 cm⁻¹ (59% F and 34% Ca). The polar vibrations' mean frequency, weighted by what each adds and taken over inverse squares, is 179 cm⁻¹.", "The lowest optical vibration's kinetic energy is 100% F, and the highest one's 59% F and 41% Fe.", "Where the gap without exact exchange is narrow or closed, as it is here, HSE06's electronic permittivity can be far off.", "The structure's symmetry forbids piezoelectricity.", "For comparison, the crystal was relaxed again and calculated wholly in PBEsol, with a U of 3.5 eV on Fe. Its volume there is 7.9% larger. Its gap on the k-mesh is then 0.50 eV. That gives a mean electronic permittivity of 2.88 and a static one of 7.22, with the lowest vibration at 79 cm⁻¹. That relaxation, and any run in PBEsol with phonons or Berry phases, count in this record's times, but not in its values.", "The remaining notes are on the crystal's structure and ground state.", "The crystal's relaxation began in space group R-3 with 8 atoms in the primitive cell, and didn't keep that symmetry.", "The crystal lies 30 meV per atom above another structure of this formula, one from our own calculations in space group C2/c.", "The magnetic order is undecided, since the lowest states are too close to rank with confidence."]}, "run_times": {"this_property": ["r²SCAN+U finite-difference Γ-point phonons with their ground state (8 atoms, 392 k-points, spin-polarised): 7.4 min on 16 vCPUs (Intel Xeon).", "r²SCAN+U single point with Berry-phase polarisation, 25 runs (8 atoms, 392 k-points, spin-polarised): 12 to 52 s each on 16 vCPUs, summing to 10 min.", "HSE06 single point (8 atoms, 80 k-points, spin-polarised): 66 s on 16 vCPUs (AMD EPYC).", "HSE06 DFPT permittivity and Born charges with their ground state (8 atoms, 80 k-points, further k-points of its own for the field's response, spin-polarised): 9.3 min on 16 vCPUs (Intel Xeon).", "PBEsol+U single point, 4 runs (8 atoms, spin-polarised): from 7 s (48 k-points, light settings) to 10 s (100 k-points) on 4 vCPUs (AMD EPYC), summing to 34 s.", "PBEsol+U single point, 2 runs (8 atoms, spin-polarised): 12 s (384 k-points) and 12 s (7×7×7 k-mesh) on 16 vCPUs (AMD EPYC).", "PBEsol+U search for the lowest filling of the orbitals, 2 runs (8 atoms, 3×3×3 k-mesh, spin-polarised, light settings): 5 s each on 4 vCPUs (AMD EPYC).", "PBEsol+U relaxation, 2 runs (8 atoms, 180 k-points, spin-polarised): 8 s (2 steps) and 21 s (11 steps) on 16 vCPUs (AMD EPYC).", "PBEsol+U single point with band energies, 2 runs (8 atoms, 7×7×7 k-mesh, spin-polarised): 13 s (bands at 65 k-points) and 15 s (bands at 487 k-points) on 16 vCPUs (AMD EPYC).", "PBEsol+U DFPT Γ-point phonons, permittivity and Born charges with their ground state (8 atoms, 7×7×7 k-mesh, further k-points of its own for the field's response, spin-polarised): 89 s on 16 vCPUs (Intel Xeon).", "Together these used 8.2 vCPU-hours."]}}